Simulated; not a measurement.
{"formula": "PbTiO3", "space_group": "P4mm", "property": "a calculation that gave no result", "of": {"calculation": "a search for hops in a learned potential", "settings": {"ion": "O", "by": "interstitial"}}, "method": {"name": "a search for hops in a learned potential, for the crystal as relaxed in r²SCAN", "program": "UPET 0.3.1, and the DFT code"}, "notes": ["The remaining notes are on the crystal's structure and ground state.", "The gap in r²SCAN is typically 20 to 30% too narrow, by our tests."], "caution": "The crystal's structure or ground state is in some doubt; see the notes after the results.", "structure": {"cell": {"a": 3.842, "c": 4.486}, "sites": [["Pb", "1a", 0, 0, 0], ["Ti", "1b", 0.5, 0.5, 0.4515], ["O", "1b", 0.5, 0.5, 0.8396], ["O", "2c", 0.5, 0, 0.3486]], "relaxed_in": "r²SCAN", "starting_structure": "a measured one from the Crystallography Open Database"}, "ground_state": {"method": "r²SCAN", "program": "dft", "energy_above_hull_meV_per_atom": 0, "magnetic_order": "none"}, "notes_on_the_results": {"notes": ["No barrier is given for interstitial O, since the search in the learned potential failed to reach the saddle of a hop that may decide the barrier, and a second search, in PET-OMat, gave no sound path either. So DFT had no sound path to calculate. The search ran in the learned potential PET-MAD, in a supercell of 80 atoms that repeats every 10.9 Å, with the crystal's lattice held. The interstitial and its saddles were then relaxed again in a cell of 320 atoms (15.4 Å), whose energies are given. The potential has no notion of charge. The interstitial can rest in several forms. Form A is at (0.31, 0.50, 0.79), with 1 Ti at 1.91 Å and 1 O at 1.44 Å. Form B, which is 0.10 eV higher, is at (0.00, 0.25, 0.68), with 1 Pb at 2.03 Å and 2 Ti at 2.17 Å. Form C, which is 0.44 eV higher, is at (0.11, 0.26, 0.40), with 1 Ti at 1.90 Å and 1 O at 1.46 Å. Form D, which is 0.45 eV higher, is a pair of O atoms 1.45 Å apart that share one O2 site. Energies are counted from the interstitial's lowest form. The interstitial's lowest hops are one from form A to form A, in which 2 atoms move together, by 0.77 and 0.77 Å, with its saddle at 0.32 eV; one from form B to form B, of 1.36 Å along ⟨110⟩, at 0.42 eV; one from form C to form D, in which 2 atoms move together, by 0.85 and 0.77 Å, at 0.51 eV; one from form C to form C, in which 2 atoms move together, by 1.03 and 1.03 Å, at 0.52 eV; one from form A to form C, in which 2 atoms move together, by 2.76 and 1.03 Å, at 0.61 eV (0.77 in the smaller cell). Of 40 candidate hops, 11 were followed to a saddle. As the potential relaxes them, without DFT, the hops that it followed to a saddle cross the crystal in the ab plane at 0.61 eV, which fails a check and may be far off. That figure doesn't count as a value. Halfway along, and roughly relaxed by the potential in the smaller cell, 2 hops whose saddles weren't reached lie at 0.13 eV (though its saddle is probably over 0.48) and 0.28 eV (though its saddle is probably over 0.48). The search broke down there, so that is no result. Every barrier, place, length and energy here, but the perfect crystal's, comes from structures that the learned potential relaxed and DFT didn't. Fixed settings of the search for hops, unless a run says otherwise: BFGS relaxes the defect's forms to 0.015 eV/Å or for 150 steps, whichever comes first. A band starts with 5 to 9 images between its ends, and has springs of 1 eV/Å² and the improved tangent. FIRE moves it to 0.3 eV/Å or for 25 steps, and then, with its top image climbing and looser limits for the others, to 0.04 eV/Å or for 80 steps. A band that passes a resting place is split there. A top image that hasn't settled is then moved on its own, by BFGS. A hop is given up if its ends relax to other places, if over 0.12 eV/Å is left on its top image, or if an atom jumps over 2.2 Å between images. In a larger cell BFGS relaxes each form and saddle to 0.01 eV/Å or for 110 steps, with a saddle kept from moving along its band. Any band still running 120 minutes into the search is stopped, and so is any relaxation at 180 minutes. Within one search, any second potential only recalculates the energies, with no atom moved, and its figures aren't given here.", "The remaining notes are on the crystal's structure and ground state.", "Its cell's c ends 8% longer than in the measured structure from which it began, which is beyond the usual error."]}, "run_times": {"this_calculation": ["The learned potential PET-MAD, relaxations and nudged elastic bands for an interstitial's hops (81 atoms, at least 11 paths, minima and saddles relaxed again with 321 atoms): 57 min on 16 vCPUs (AMD EPYC).", "The learned potential PET-OMat, relaxations and nudged elastic bands for an interstitial's hops (81 atoms, at least 17 paths, minima and saddles relaxed again with 321 atoms): 29 min on 16 vCPUs (AMD EPYC).", "Together these used 23 vCPU-hours."]}}